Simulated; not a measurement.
{"step": "Rh(C2H4)2(Cp)* → Rh(C2H4)2* + (Cp)*", "covered_by": "(Cp)*, 3 in the cell, or 1.9 a nm²", "abbreviations": {"Cp": "cyclopentadienyl, C5H5"}, "face": "Rh(111)", "about": "Part of a network of reactions for the thermal atomic layer deposition of Rh on itself. The slab was cut from the crystal at rev-vdW-DF2's lattice (a = 3.811 Å), and is 6.6 Å thick, with its lowest 50% of atoms held. In rev-vdW-DF2's tests of this slab with Cl, CO and an adatom, a finer k-mesh than the energies' moved an energy of adsorption by up to 0.01 eV (0.6%), a wider cell (where the site was the same) by 0.04 eV (2.1%), and more held layers by 0.06 eV (3.0%), where the percentages are of those energies' mean size. The clean slab has no moment in rev-vdW-DF2, but r²SCAN+rVV10 has a magnetic state that is 3 meV an atom lower, which isn't used.", "method": "Plane-wave PAW DFT in our DFT code. rev-vdW-DF2 made the structures and vibrations, from starts that learned potentials proposed, and r²SCAN+rVV10, optB88-vdW and RPBE are single points on those structures. optB88-vdW is close kin to rev-vdW-DF2, so their agreement shows little. RPBE has no dispersion, so it binds large fragments too weakly, to the slab and to each other. A star marks what is adsorbed. Energies are electronic, with no zero-point energy unless they say so. PET-MAD ran with D3 dispersion. The slab is Rh100, with its lowest 50 atoms held, in a cell of 1.57 nm² by 27.5 Å, with a dipole correction. Its k-mesh is 2×2 shifted for structures and 3×3 for energies, which are extrapolated from a Gaussian smearing of 0.2 eV. Each energy had a search for lower electronic states. rev-vdW-DF2's also tested for a magnet, and the other methods have spin only where it found one. In a bond or a structure the slab's atoms are marked (s) and the layer's (l), and z is from the slab's highest atom under the layer alone. Atoms count as bonded within 1.22 times the sum of their covalent radii plus 0.1 Å, and hollows of different stacking aren't told apart. Wavenumbers are with the slab held still, so by the reduced mass the stretch of a bond to one of its atoms is too low, by up to about half where that atom is much the lighter. The layer is held still too, so the stretch of a heavy atom's bond to one of its light atoms can be several times too low. The layer's copies are spectators, and whatever the equation names is added to them. Every structure has that same count, which stay whole on the slab but are arranged anew, and its energy is taken against the layer alone, as its own search arranged it, which needn't be the lowest way. What is added can squeeze the spectators into the rest of a small cell, which can cost more than on a wide face at this coverage. Only a metal atom that is added, bare or in a complex, may bond to spectators, and not if one of its ligands is their like. Any other bond to one counts as another species, and so as another step. Whether such a layer would form, or last at a process's temperature, isn't tested here. Each reactant and product is at its lowest found, in a cell of its own with the whole layer. But Rh(C2H4)2(Cp)* was sought by landing the free molecule, so a lower form may lie behind a barrier. A path may pass through such a form, and the values still count from the given one.", "the_layer_alone_in_rev-vdW-DF2": {"copies_by_their_bonds": {"C to 1 Rh (×5)": 3}}, "search": "The learned potential PET-MAD began 32 scans, tried tops in 112 further arrangements of the spectators, and refined the lowest. DFT tried 4 of its lowest paths, and a lower one may exist. Moves between sites, of the spectators too, are taken to be faster than the step.", "known_errors": ["Against 15 barriers of small molecules on Ru, Rh, Ir and NiAl, derived from measurements (three are those of functionals that match molecular beams, one of them RPBE), the mean absolute error was 0.41 eV (46% of the mean size) in rev-vdW-DF2, 0.50 (55%) in r²SCAN+rVV10, 0.35 (39%) in optB88-vdW and 0.16 (18%) in RPBE. On average rev-vdW-DF2 put the 7 from the gas 0.56 eV (77%) too low, the 5 splittings on the surface 0.29 eV (31%) too low and the 3 recombinations 0.28 eV (22%) too high. In rev-vdW-DF2, 29 differences between them of over 0.2 eV (0.87 on average) were 58% off, and 86% had the right sign. So rev-vdW-DF2 missed our pass mark (0.2 eV and 25%, with differences under 50% off and 85% right in sign). RPBE met it. Trends between faces are barely tested. No measured case had a halogen, a precursor or a large ligand, or was on Mo or a silicide.", "In all 26 whole reactions that were checked against tabulated enthalpies (of metal halides, carbonyls and RuO₄), all four methods put the way from the gaseous precursor to the film too far uphill, by a mean 1.6 to 1.9 eV a molecule (47% to 57% of the mean size). Their spread doesn't show this error, and how it's shared among the steps is unknown.", "That check is of clean faces. Among spectators only two values were checked, water's binding among O on Ru and CO's barrier to burning among O on Rh (with 0.44 of a layer, against the measured 0.5), and the mean absolute error was 0.18 eV (20% of the mean size) in rev-vdW-DF2, 0.33 (37%) in r²SCAN+rVV10, 0.18 (21%) in optB88-vdW and 0.27 (30%) in RPBE. These are too few for a pass.", "A lower arrangement may exist. A fragment that is no step's reactant has seldom had such a start.", "Of 161 random states and tops on covered faces, a search twice as long from another seed found one lower by over 0.1 eV for 29 (18%), by 1.12 eV at most, and only a higher one for 25. It found one for 1 of the 2 that had none.", "In 14 random cases with no spin in the narrower cells, VASP's r²SCAN+rVV10 gave the saddles' heights over their two ends within 0.008 eV of this program's on average (1.0% of their mean size), and 0.04 eV at worst."], "outcome": "On the lowest proposed path DFT couldn't converge this step's saddle, so the barrier is only an estimate, which may be too high or too low. The top is no stationary point: DFT relaxed it with its reacting coordinates held where PET-MAD's path was highest, and with springs on any other bond within the adsorbate that was about to part. Its distances from the slab were held too, as a first relaxation slid away from that point or was otherwise unsound. ", "in_rev-vdW-DF2": {"apart": {"Rh(C2H4)2(Cp)*": "C to 1 Rh (×4)"}, "at_the_top": {"bonds_to_the_slab_Å": {"C14–Rh(s)": [2.18], "C16–Rh(s)": [2.18], "C18–Rh(s)": [2.21], "C20–Rh(s)": [2.17], "C22–Rh(s)": [2.11]}, "own_bonds_Å": {"Rh1–C2": 2.12, "Rh1–C5": 2.14, "C2–C5": 1.41, "Rh1–C8": 2.12, "Rh1–C11": 2.1, "C8–C11": 1.42, "C14–C16": 1.44, "Rh1–C18": 2.44, "C16–C18": 1.47, "C18–C20": 1.45, "C14–C22": 1.48, "C20–C22": 1.48}, "bader_charge_e": -0.25, "bader_charges_e": {"Rh1": 0.33, "C2": -0.08, "C5": -0.1, "C8": -0.12, "C11": -0.09, "C14": -0.08, "C16": -0.09, "C18": -0.18, "C20": -0.09, "C22": -0.08}, "work_function_eV": {"the_layer_alone": 4.02, "with_it": 3.92}, "moment_of_the_cell_μB": 0.87, "wavenumbers_cm-1": "46i 41 45 54 72 77 105 117 131 146 153 180 309 358 374 379 401 411 434 539 589 602 635 739 744 756 763 794 801 812 837 859 861 866 879 892 900 929 935 939 964 1000 1023 1179 1182 1187 1198 1202 1246 1272 1313 1328 1412 1416 1472 1484 2763 2987 2995 2996 3006 3018 3047 3061 3068 3073 3087 3095 3102", "to_the_nearest_spectators_Å": ["H4–H(l) 2.07", "H15–H(l) 2.19", "Rh1–H(l) 2.94"], "structure_Å": "Rh1 0.00 0.00 4.33; C2 -0.71 -1.98 4.58; H3 -1.75 -1.98 4.92; H4 -0.53 -2.55 3.67; C5 0.33 -1.76 5.50; H6 1.35 -2.10 5.27; H7 0.13 -1.61 6.56; C8 -1.65 1.26 4.71; H9 -1.47 2.25 4.26; H10 -2.60 0.80 4.43; C11 -1.02 0.91 5.93; H12 -1.49 0.18 6.60; H13 -0.35 1.62 6.43; C14 2.99 -1.17 1.97; H15 3.78 -1.82 2.35; C16 1.59 -1.49 2.03; H17 1.19 -2.42 2.43; C18 0.84 -0.21 2.05; H19 -0.24 -0.12 2.31; C20 1.79 0.87 1.96; H21 1.60 1.88 2.33; C22 3.16 0.30 1.92; H23 3.97 0.78 2.47; Rh(s) 2.29 -1.79 0.00; Rh(s) 0.92 0.59 0.00; Rh(s) 3.64 0.58 -0.12; H(l) -1.73 -3.77 2.51; H(l) 5.14 -3.53 2.47; H(l) -2.08 -0.99 2.50"}}, "notes": ["The clean face's top is no saddle.", "In RPBE the reactant lies above the free molecule at this structure, so barriers and rates from that state mean little there."], "doubts": ["The barrier to getting through the layer from the gas has no estimate here, and may be what limits this step.", "Some of these results are doubtful; see the notes after them."], "notes_on_the_results": {"doubts": ["The top has a moment, but r²SCAN+rVV10 would make the whole slab a magnet. So that method ran without spin, and its energy includes rev-vdW-DF2's change with spin, of -0.08 eV."]}, "run_times": ["a search for a fragment's layers with the learned potential PET-MAD (160 atoms): 1,438 s on 16 vCPUs (AMD EPYC).", "anneals by molecular dynamics, and relaxations with a learned potential, and not DFT (130 atoms): 100 s on one shared H100.", "relaxations with a learned potential, and not DFT (130 atoms): 1 s on one shared H100.", "rev-vdW-DF2 relaxation of a slab in our DFT code, 4 runs (130 atoms): 118 to 147 s each on 16 vCPUs (AMD EPYC).", "rev-vdW-DF2 single point on a slab in our DFT code, with a search for lower electronic states, 4 runs (130 to 153 atoms): 163 to 940 s each on 16 vCPUs (AMD EPYC, Intel Xeon).", "a search for a fragment's poses with the learned potential PET-MAD (123 atoms): 1,338 s on 16 vCPUs (AMD EPYC).", "a search for a step's saddles with the learned potential PET-MAD, 2 runs (123 to 153 atoms): 3,791 to 4,912 s each on 16 vCPUs (AMD EPYC).", "a search for a fragment's poses among spectators with the learned potential PET-MAD (153 atoms): 494 s on 16 vCPUs (Intel Xeon).", "rev-vdW-DF2 search for a saddle and its ends in our DFT code, with the learned potential PET-MAD choosing the steps (153 atoms): 36,696 s on 16 vCPUs (Intel Xeon).", "r²SCAN+rVV10 single point on a slab in our DFT code, with a search for lower electronic states, 2 runs (130 to 153 atoms): 820 to 1,369 s each on 16 vCPUs (Intel Xeon).", "optB88-vdW single point on a slab in our DFT code, with a search for lower electronic states (130 atoms): 238 s on 16 vCPUs (Intel Xeon).", "RPBE single point on a slab in our DFT code, with a search for lower electronic states (130 atoms): 123 s on 16 vCPUs (AMD EPYC).", "rev-vdW-DF2 relaxation of a held top in our DFT code, with the learned potential PET-MAD choosing the steps (153 atoms): 1,094 s on 16 vCPUs (Intel Xeon).", "rev-vdW-DF2 single point on a slab in our DFT code, with a search for lower electronic states (153 atoms): 357 s on 32 vCPUs (AMD EPYC).", "optB88-vdW single point on a slab in our DFT code, with a search for lower electronic states (153 atoms): 345 s on 32 vCPUs (AMD EPYC).", "RPBE single point on a slab in our DFT code, with a search for lower electronic states (153 atoms): 265 s on 32 vCPUs (AMD EPYC).", "rev-vdW-DF2 force constants of an adsorbate by finite differences in our DFT code, 4 runs (153 atoms): 2,908 to 9,476 s each on 16 vCPUs (AMD EPYC, Intel Xeon)."]}